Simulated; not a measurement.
{"formula": "BaSm2Ti3O10", "space_group": "Cmcm", "property": "lattice thermal conductivity", "of": {"temperature_K": 300}, "method": {"name": "harmonic phonons by finite displacements in r²SCAN", "program": "Our DFT code for the forces and phonopy 4.13 for the interpolation, with our own scripts for the force constants and sums", "known_error": "In our tests of r²SCAN, 11 of 136 crystals with a measured structure had an imaginary mode, and in 7 crystals whose lowest mode was at 20i to 73i cm⁻¹, VASP's lay within 9 cm⁻¹ of it."}, "notes": ["Wavevectors q are in the reciprocal axes of the conventional cell.", "Our tests of these vibrations against measurement had no crystal with a partly filled 4f shell in the core.", "The remaining notes are on the crystal's structure and ground state.", "Sm is calculated as trivalent, with its 4f electrons held in the core, so their moment and levels are left out. Its PAW file is pslibrary's, regenerated with an added f projector that was set by agreement with VASP.", "Sm's empty 4f level may really lie below the conduction band, and narrow the gap.", "The gap in r²SCAN is usually too narrow, unless a real 4f level lies inside it."], "structure": {"cell": {"a": 3.88, "b": 28.057, "c": 7.603}, "sites": [["Ba", "4c", 0, 0.2565, 0.25], ["Sm", "4c", 0, 0.4273, 0.25], ["Sm", "4c", 0, 0.5805, 0.25], ["Ti", "4a", 0, 0, 0], ["Ti", "8f", 0, 0.1454, 0.5053], ["O", "4b", 0, 0.5, 0], ["O", "4c", 0, 0.1472, 0.25], ["O", "4c", 0, 0.8787, 0.25], ["O", "4c", 0, 0.9812, 0.25], ["O", "8f", 0, 0.0664, 0.0599], ["O", "8f", 0, 0.2068, 0.5481], ["O", "8f", 0, 0.3705, 0.008]], "relaxed_in": "r²SCAN", "starting_structure": "a calculated one from the Materials Project"}, "values": {"conductivity_W_per_m_K": null}, "ground_state": {"method": "r²SCAN", "program": "our DFT code", "energy_above_hull_meV_per_atom": 18, "magnetic_order_without_4f_moments": "none"}, "notes_on_the_results": {"notes": ["No conductivity was calculated, since the Boltzmann equation needs every phonon to be real.", "There are imaginary modes at 4 of the 6 wavevectors that were calculated. The lowest calculated mode is 131i cm⁻¹ at q = (1/2, 1/2, 0). It has 87% of its kinetic energy on O and 12% on Sm. O moves furthest. So the crystal would distort at 0 K, unless zero-point motion prevents it. Heat can make such a structure stable, which harmonic phonons can't show."]}, "run_times": {"this_property": ["Our DFT code, r²SCAN single point, 139 runs: from 20 s (32 atoms, 80 k-points) to 1.9 min (64 atoms, 40 k-points) on 16 vCPUs, summing to 2.7 h.", "Our DFT code, r²SCAN DFPT permittivity and Born charges with their ground state (32 atoms, 60 k-points, 120-point k-mesh for the field's response in a reduced basis): 9.6 min on 16 vCPUs (AMD EPYC).", "phonopy, phonon spectrum and thermal properties from given force constants (32 atoms): 11 s on 4 vCPUs (AMD EPYC).", "phonopy, phonon density of states from given force constants (32 atoms): 5 s on 4 vCPUs (AMD EPYC).", "Together these used 46 vCPU-hours."]}}